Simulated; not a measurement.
{"formula": "Pd", "space_group": "I4/mmm", "property": "optical response and colour of a metal", "method": {"name": "r²SCAN", "program": "dft", "known_error": "In our tests on 21 metals, its reflectance near 633 nm missed the measured one by 4 percentage points in the median, but by 19 to 28 in copper, TiN and AuAl₂, and in an earlier test by 38 in VN."}, "notes": ["The spectrum is that of independent particles, without local fields or spin–orbit coupling. The free electrons' damping isn't calculated, but taken as 0.1 eV. The transitions between bands are smeared by 0.1 eV, and their lifetimes, which would smooth peaks and dips, are left out.", "A reflectance is a flat surface's at normal incidence, and the colour is that of its mirror reflection in daylight. They and ε are means over polarisations. The film is free-standing and has that mean ε, and the sunlight is AM1.5G. The sphere is far smaller than the wavelength, and a value for a range is a mean over photon energy.", "The lowest plasmon is taken as the first energy at which ε₁ rises through zero with an ε₂ under 2, or under 5 if that zero is sharp. The strongest peak of energy loss can lie far higher."], "caution": "The crystal's structure or ground state is in some doubt; see the notes after the results.", "values": {"unscreened_plasma_energy_of_free_electrons_eV": 8.18, "least_unscreened_plasma_energy_over_polarisations_eV": 8.12, "polarisation_of_plasmon_and_onset": "none, as they are those of the mean ε", "lowest_plasmon_eV": 7.69, "interband_onset_eV": null, "reflectance_percent": {"450 nm": 65, "550 nm": 71, "633 nm": 76, "650 nm": 77}, "permittivity_at_633_nm": {"ε1": -18, "ε2": 14}, "interband_ε2": {"0.5 eV": 40, "0.75 eV": 35, "1 eV": 31, "1.25 eV": 27, "1.5 eV": 22, "2 eV": 13, "3 eV": 9.0, "5 eV": 4.8}, "plasmonic_quality_−ε1/ε2_at_633_nm": 1.2, "colour_CIELAB": {"L*": 88, "a*": 2, "b*": 5, "C*": 5}, "sunlight_absorbed_by_an_opaque_piece_percent": 22, "daylight_through_a_10_nm_film_percent": 27, "width_of_hyperbolic_range_eV": 0.0, "absorption_of_a_small_sphere_in_water_um2_per_um3": {"400 to 700 nm": 17, "700 to 1350 nm": 2.5}, "mean_interband_ε2_from_800_to_2500_nm": 31}, "measured": ["Measured on Pd (Fm-3m): plasma energy 6.5 eV (crystalline, Drude fit).", "Measured on Pd (Fm-3m): plasma energy 5.5 eV.", "Measured on Pd (Fm-3m): plasma energy 5.46 eV (Drude fit by eye to infrared optical constants)."], "structure": {"cell": {"a": 3.226, "c": 2.891}, "sites": [["Pd", "2a", 0, 0, 0]], "relaxed_in": "r²SCAN", "starting_structure": "a calculated one from the Alexandria database"}, "ground_state": {"method": "r²SCAN", "program": "dft", "energy_above_hull_meV_per_atom": 50, "magnetic_order": "none"}, "notes_on_the_results": {"notes": ["The free electrons' plasma energy is 8.18 eV (8.1 across c and 8.3 along c). With the transitions between bands, the lowest plasmon lies at 7.69 eV, where the mean ε₁ rises through zero and ε₂, with the free electrons' part, is 1.8. By axis, the lowest plasmons are: 7.62 eV across c and 7.80 eV along c.", "The mean ε₂ of the transitions between bands is already over 1 at 0.3 eV, the lowest energy that is looked at, so no onset is given. A clear window, in which it stays under 1 just above the plasmon, is looked for only where the plasmon lies under 5 eV.", "At 633 nm, depending on the polarisation, it reflects 77% across c and 74% along c, a contrast of 4 points by the unrounded values.", "The absorption of a small sphere of it in water has no strong, clear peak between 0.5 and 5 eV, but rises to 108 μm² per μm³ by 5 eV. The sphere's plasmon needs ε₁ near −3.5 and a small ε₂.", "From 7.63 eV to 7.80 eV, ε₁ is negative for one polarisation and positive for another. But to count as hyperbolic it has to be larger in size than ε₂ in both, and no such range is 0.05 eV wide. Within that stretch it comes nearest at 7.72 eV, where ε is 0.07 + 1.7i across c and −0.07 + 1.8i along c.", "The remaining notes are on the crystal's structure and ground state.", "Another structure of this formula, a measured one (COD 9008478) in space group Fm-3m, lies 49 meV per atom below the crystal."]}, "run_times": {"this_property": ["r²SCAN single point with independent-particle optics (1 atom, 16×16×16 k-mesh, 21 bands, k·p interpolation between the k-points): 25 s on 4 vCPUs (AMD EPYC)."]}}